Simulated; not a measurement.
{"formula": "La2RhPd3As4", "space_group": "P-4m2", "property": "relaxed structure and formation energy", "method": {"name": "r²SCAN", "program": "dft", "known_error": "On compounds other than oxides and halides in our tests, it missed measured formation enthalpies by 0.06 eV per atom and volumes by 1.6% on average. Its competing phases and elements may have used any of our builds. Put on one zero, their energies agreed within 0.13 meV per atom in nine of ten, but about one magnetic run in fifty ended in another state."}, "notes": ["A learned potential took the relaxation's first steps, and DFT finished it. No distortion of lower symmetry was looked for, except any that an order of spins or orbitals brings, so the crystal may be unstable against one.", "The hull is built from a list of measured and predicted phases of these elements, in the same method. Most of those were relaxed by a learned potential and then loosely by DFT, which in a few left the potential's cell as it was.", "In our tests the cohesive energies of 22 transition metals missed by 0.4 eV per atom on average, and a compound carries its elements' errors in proportion.", "The states at the Fermi level are averaged over about 0.1 eV.", "A label such as Pd1 counts that element's sites, in the structure's order.", "Our list of phases has no other structure of this formula, so none was compared."], "structure": {"cell": {"a": 4.428, "c": 9.918}, "sites": [["La", "2g", 0, 0.5, 0.2501], ["Rh", "1a", 0, 0, 0], ["Pd", "1b", 0.5, 0.5, 0], ["Pd", "2g", 0, 0.5, 0.6208], ["As", "1c", 0.5, 0.5, 0.5], ["As", "1d", 0, 0, 0.5], ["As", "2g", 0, 0.5, 0.8715]], "relaxed_in": "r²SCAN", "before_relaxation": {"source": "a calculated one from the Alexandria database", "space_group": "P-4m2", "cell": {"a": 4.465, "c": 9.908}, "sites": [["La", "2g", 0, 0.5, 0.2504], ["Rh", "1a", 0, 0, 0], ["Pd", "1b", 0.5, 0.5, 0], ["Pd", "2g", 0, 0.5, 0.6213], ["As", "1c", 0.5, 0.5, 0.5], ["As", "1d", 0, 0, 0.5], ["As", "2g", 0, 0.5, 0.8727]]}}, "values": {"formation_energy_eV_per_atom": -0.992, "energy_above_hull_meV_per_atom": 60, "cohesive_energy_eV_per_atom": 4.7, "band_gap_eV": 0.0, "states_at_fermi_level_per_eV_per_atom": 0.4, "unenhanced_sommerfeld_coefficient_mJ_per_K2_per_mol_of_atoms": 0.95, "density_g_per_cm3": 8.54, "volume_Å3_per_atom": 19.45, "magnetic_order": "none", "dimensions_of_bonding": 3, "is_polar": false, "nearest_neighbours_Å": {"Pd–As": 2.49, "Rh–As": 2.55, "La–As": 3.32}, "neighbours": {"La": "8 As (4 at 3.32 and 4 at 3.36 Å), 2 Rh at 3.32 Å and 6 Pd (2 at 3.32 and 4 at 3.38 Å) [1 more As at 3.75 Å]", "Rh": "4 As at 2.55 Å, 4 Pd at 3.13 Å and 4 La at 3.32 Å [RhAs₄ tetrahedron, angles 104 to 120°]", "Pd1": "4 As at 2.55 Å, 4 Rh at 3.13 Å and 4 La at 3.32 Å [PdAs₄ tetrahedron, angles 104 to 120°]", "Pd2": "5 As (1 at 2.49 and 4 at 2.52 Å) and 4 La at 3.38 Å [distorted PdAs₅ square pyramid]", "As1 and As2": "4 Pd at 2.52 Å and 4 La at 3.32 Å", "As3": "3 Pd (1 at 2.49 and 2 at 2.55 Å), 2 Rh at 2.55 Å and 4 La at 3.36 Å"}, "shortest_distances_of_other_pairs_Å": {"Pd–Pd": 3.94}, "lowest_mixture_of_other_formulas": [{"formula": "LaPdAs", "space_group": "P6_3/mmc", "share_of_atoms": 0.3, "formation_energy_eV_per_atom": -1.398, "structure_is_from": "the Materials Project"}, {"formula": "LaPd3As2", "space_group": "C2/m", "share_of_atoms": 0.3, "formation_energy_eV_per_atom": -0.926, "structure_is_by_analogy": true}, {"formula": "LaRhPdAs2", "space_group": "P4/nmm", "share_of_atoms": 0.25, "formation_energy_eV_per_atom": -1.081, "structure_is_from": "OQMD"}, {"formula": "RhAs2", "space_group": "P2_1/c", "share_of_atoms": 0.15, "formation_energy_eV_per_atom": -0.568, "structure_is_from": "the Materials Project"}], "energy_above_that_mixture_meV_per_atom": 60}, "notes_on_the_results": {"notes": ["Through its 8 As, La shares faces with 4 La and 5 Pd, edges with 4 La, 2 Rh and 2 Pd, and corners with 4 La, 4 Rh and 8 Pd. Through its 4 As, Rh shares edges with 4 La and 4 Pd, and corners with 8 La, 4 Rh (Rh–As–Rh 120°) and 4 Pd. Through its 4 As, Pd1 shares edges with 4 La and 4 Rh, and corners with 8 La and 8 Pd (Pd–As–Pd 120°). Through its 5 As, Pd2 shares faces with 5 La, edges with 4 Pd, and corners with 4 La, 2 Rh and 6 Pd (Pd–As–Pd 120 to 123°).", "The formation energy is relative to double hcp La, fcc Rh, fcc Pd (ferromagnetic in r²SCAN, unlike the real metal; the moments lower that metal by about 10 meV per Pd atom) and black As (not its usual form).", "No lower state came from starting with parallel or opposed spins."]}, "run_times": {"relaxation_and_ground_state": ["The learned potential PET-MAD, first guess at the structure, which DFT may not use (10 atoms): 9 s on 4 vCPUs (AMD EPYC).", "r²SCAN single point, 9 runs (10 atoms): from 13 s (192 k-points, light settings) to 46 s (192 k-points, spin-polarised, light settings) on 4 vCPUs (AMD EPYC), summing to 3.4 min.", "r²SCAN single point, 3 runs (20 atoms, spin-polarised, light settings): from 20 s (100 k-points) to 52 s (128 k-points) on 16 vCPUs (AMD EPYC), summing to 94 s.", "r²SCAN relaxation (10 atoms, 196 k-points, 5 steps): 32 s on 4 vCPUs (AMD EPYC).", "r²SCAN relaxation (10 atoms, 486 k-points, 4 steps): 14 s on 16 vCPUs (AMD EPYC).", "r²SCAN single point with band energies (10 atoms, 256 k-points, bands at 126 k-points): 15 s on 16 vCPUs (AMD EPYC).", "Together these used 49 vCPU-minutes."]}}